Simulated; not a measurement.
{"formula": "NaMnVO4", "space_group": "Pnma", "property": "dielectric response", "method": {"name": "r²SCAN+U (U = 1.7 eV on Mn and 1 eV on V) finite displacements for the vibrations and the Born charges, by forces and Berry phases, and HSE06 perturbation theory for the electronic permittivity, at 0 K, in its magnetic order and averaged over that order's domains", "program": "dft", "known_error": "In our tests of this method on magnetic insulators in which HSE06 gave a value, most of them with a U, the electronic permittivity was typically 5% from the measured one (12 crystals, whose mean errors reached 10%), and the static one typically 7% (15, many measured at room temperature, whose mean errors reached 21%)."}, "notes": ["Perturbation theory here doesn't take r²SCAN with spin, so the electronic permittivity is HSE06's, on the same structure.", "The indices and the reflectance, at normal incidence, hold well below the gap and above the vibrations, and the polarisability is by Clausius and Mossotti's relation. A single permittivity is a mean over directions, and the single index and the reflectance follow from the mean electronic permittivity. The principal indices are listed lowest first, and the birefringence is their spread.", "Tensors have x along a and y in the plane of a and b, and a Born tensor is that of the atom at its site's listed position, with a row for each direction of the field. An element's sites are numbered in the structure's order.", "The listed frequencies are harmonic, at Γ and transverse, with each degenerate set given once. Stability away from Γ wasn't calculated.", "The remaining notes are on the crystal's structure and ground state.", "In our tests on oxides of divalent Mn or Ni, the gap in r²SCAN with a U was mostly too narrow, by up to 1.8 eV.", "r²SCAN+U can choose the wrong magnetic order, or give one to a crystal that really has none."], "structure": {"cell": {"a": 9.549, "b": 6.856, "c": 5.29}, "sites": [["Na", "4c", 0.1472, 0.25, 0.4859], ["Mn", "4a", 0, 0, 0], ["V", "4c", 0.3199, 0.25, 0.9801], ["O", "4c", 0.1375, 0.25, 0.9396], ["O", "4c", 0.3774, 0.25, 0.2911], ["O", "8d", 0.1149, 0.5535, 0.3265]], "relaxed_in": "r²SCAN+U (U = 1.7 eV on Mn and 1 eV on V)", "starting_structure": "a measured one from the Crystallography Open Database"}, "values": {"static_permittivity": 15.9, "electronic_permittivity": 3.79, "ionic_permittivity": 12.1, "refractive_index": 1.95, "principal_refractive_indices": [1.897, 1.972, 1.972], "birefringence": 0.075, "reflectance_below_the_gap": 0.103, "electronic_polarisability_Å3_per_formula_unit": 9.96, "static_permittivity_tensor": [[18.6, 0, 0], [0, 16.4, 0], [0, 0, 12.7]], "electronic_permittivity_tensor": [[3.89, 0, 0], [0, 3.6, 0], [0, 0, 3.89]], "born_charges_e": [{"site": "Na", "mean": 1.11, "tensor": [[1.1, 0, -0.01], [0, 1.16, 0], [-0.14, 0, 1.08]]}, {"site": "Mn", "mean": 2.68, "tensor": [[2.79, 0.5, 0.14], [-0.24, 2.52, -0.43], [-0.12, 0.55, 2.74]]}, {"site": "V", "mean": 3.6, "tensor": [[3.68, 0, 0.27], [0, 3.4, 0], [-0.33, 0, 3.74]]}, {"site": "O1", "mean": -2.01, "tensor": [[-3.67, 0, -0.28], [0, -1.37, 0], [0.24, 0, -0.99]]}, {"site": "O2", "mean": -1.97, "tensor": [[-1.36, 0, -0.99], [0, -1.25, 0], [-0.92, 0, -3.3]]}, {"site": "O3", "mean": -1.71, "tensor": [[-1.27, -0.56, -0.54], [-0.75, -2.23, -1.01], [-0.54, -0.92, -1.64]]}], "infrared_active_frequencies_cm-1": [61, 61, 98, 117, 118, 143, 148, 167, 180, 184, 186, 193, 201, 218, 223, 241, 255, 278, 284, 308, 346, 354, 368, 373, 388, 409, 435, 440, 736, 750, 773, 776, 826, 866, 886], "permittivity_that_each_adds": [1.86, 3.01, 1.07, 0.01, 1.1, 0.72, 0.04, 0.22, 0.88, 0.04, 0.05, 0.03, 0.14, 0.48, 0.12, 0.0, 0.53, 0.21, 0.23, 0.0, 0.0, 0.04, 0.01, 0.0, 0.03, 0.08, 0.05, 0.06, 0.38, 0.2, 0.01, 0.13, 0.29, 0.08, 0.04], "other_optical_frequencies_cm-1": [61, 73, 82, 82, 100, 114, 124, 133, 137, 155, 160, 161, 177, 179, 197, 209, 213, 224, 226, 235, 252, 256, 304, 304, 304, 328, 331, 346, 362, 363, 378, 386, 388, 414, 419, 422, 431, 722, 757, 760, 821, 848, 855, 856, 878, 905], "highest_polar_longitudinal_frequency_cm-1": 929}, "ground_state": {"method": "r²SCAN+U", "program": "dft", "energy_above_hull_meV_per_atom": 0, "magnetic_order": "antiferromagnetic"}, "notes_on_the_results": {"notes": ["Of the 12.1 that the ions add to the mean permittivity, 3.01 comes from the vibration at 61 cm⁻¹ (kinetic energy 85% Mn and 11% O), 1.86 from that at 61 cm⁻¹ (52% O, 19% V, 16% Mn and 13% Na) and 1.10 from that at 118 cm⁻¹ (71% Mn, 14% Na and 11% O). The polar vibrations' mean frequency, weighted by what each adds and taken over inverse squares, is 87 cm⁻¹.", "The lowest optical vibration's kinetic energy is 93% Mn, and the highest one's 78% O and 22% V.", "The structure's symmetry forbids piezoelectricity.", "For comparison, the crystal was relaxed again and calculated wholly in PBEsol, with a U of 3.9 eV on Mn and 2.4 eV on V. Its volume there is 0.3% larger. Its gap on the k-mesh is then 2.69 eV. That gives a mean electronic permittivity of 4.20 and a static one of 17.1, with the lowest vibration at 57 cm⁻¹. That relaxation, and any run in PBEsol with phonons or Berry phases, count in this record's times, but not in its values."]}, "run_times": {"this_property": ["r²SCAN+U finite-difference Γ-point phonons with their ground state (56 atoms, 24 k-points, spin-polarised): 48 min on 16 vCPUs (AMD EPYC).", "r²SCAN+U single point with Berry-phase polarisation, 51 runs (56 atoms, 45 k-points, spin-polarised): 42 s to 1.9 min each on 16 vCPUs (AMD EPYC), summing to 80 min.", "HSE06 single point (56 atoms, 8 k-points, spin-polarised): 3.0 min on 16 vCPUs (AMD EPYC).", "HSE06 DFPT permittivity and Born charges with their ground state (56 atoms, 8 k-points, further k-points of its own for the field's response, spin-polarised): 18 min on 32 vCPUs (AMD EPYC).", "PBEsol+U single point, 2 runs (56 atoms, spin-polarised): 18 s (16 k-points) and 58 s (60 k-points) on 16 vCPUs (AMD EPYC).", "PBEsol+U relaxation (56 atoms, 16 k-points, spin-polarised, 5 steps): 43 s on 16 vCPUs (AMD EPYC).", "PBEsol+U single point with band energies, 3 runs (56 atoms, 60 k-points, spin-polarised): from 74 s (bands at 21 k-points) to 1.8 min (bands at 41 k-points) on 16 vCPUs (AMD EPYC), summing to 4.3 min.", "PBEsol+U DFPT Γ-point phonons, permittivity and Born charges with their ground state (56 atoms, 24 k-points, further k-points of its own for the field's response, spin-polarised): 21 min on 16 vCPUs (AMD EPYC).", "Together these used 52 vCPU-hours."]}}